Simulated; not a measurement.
{"formula": "Ba2CuHgO4", "space_group": "P4/mmm", "property": "infrared spectrum", "method": {"name": "r²SCAN, from the harmonic vibrations at Γ and the Born charges, with those charges from Berry phases, and with the electronic permittivity in HSE06", "program": "dft", "known_error": "In our tests of r²SCAN on 200 measured infrared and Raman lines of 41 crystals, half of the frequencies were within 1.6% and nine in ten within 7%, soft ones worst, but no intensity was compared with a measurement; none of those tests was on a magnet."}, "notes": ["In our tests HSE06's electronic permittivity was 5% below the measured one in MnO, and 7 to 25% below PBEsol+U's in four oxides.", "By symmetry, the optical modes are 2A1g + 2Eg, seen in Raman spectra alone; 4A2u + 5Eu, seen in infrared spectra alone; and B2u, seen in neither.", "Only a few kinds of bond are examined in naming a mode's motion, so it may also stretch others.", "The lines are at their harmonic, transverse frequencies. Stability away from Γ wasn't calculated. Intensities are areas, averaged over directions and for a mole of the formula as it's written. A relative one has the largest as 100, and is null where symmetry forbids the line. Brackets give the direction of the field that is absorbed. Only the main shares of the kinetic energy are given.", "The values leave out spin–orbit coupling.", "The remaining notes are on the crystal's structure and ground state.", "r²SCAN can choose the wrong magnetic order, or give one to a crystal that really has none."], "caution": "The crystal's structure or ground state is in some doubt; see the notes after the results.", "values": {"infrared_active_lines": 9, "strongest_line_cm-1": 547, "its_intensity_km_per_mol": 1051, "total_intensity_km_per_mol": 4120, "highest_polar_longitudinal_frequency_cm-1": 668, "lines": [{"frequency_cm-1": 59, "symmetry": "Eu (⊥ c)", "relative_intensity": 4, "raman_active": false, "kinetic_energy": "Hg 61%, Ba 26%"}, {"frequency_cm-1": 72, "symmetry": "Eg", "relative_intensity": null, "raman_active": true, "kinetic_energy": "Ba 88%"}, {"frequency_cm-1": 84, "symmetry": "A2u (∥ c)", "relative_intensity": 4, "raman_active": false, "kinetic_energy": "Hg 51%, Ba 21%, Cu 17%"}, {"frequency_cm-1": 145, "symmetry": "Eu (⊥ c)", "relative_intensity": 16, "raman_active": false, "kinetic_energy": "Cu 55%, Ba 26%, O 19%"}, {"frequency_cm-1": 145, "symmetry": "Eg", "relative_intensity": null, "raman_active": true, "kinetic_energy": "O 88%"}, {"frequency_cm-1": 151, "symmetry": "A2u (∥ c)", "relative_intensity": 4, "raman_active": false, "kinetic_energy": "Cu 68%, Ba 30%"}, {"frequency_cm-1": 162, "symmetry": "A1g", "relative_intensity": null, "raman_active": true, "kinetic_energy": "Ba 100%"}, {"frequency_cm-1": 223, "symmetry": "Eu (⊥ c)", "relative_intensity": 56, "raman_active": false, "kinetic_energy": "O 93%"}, {"frequency_cm-1": 234, "symmetry": "B2u", "relative_intensity": null, "raman_active": false, "kinetic_energy": "O 100%"}, {"frequency_cm-1": 332, "symmetry": "Eu (⊥ c)", "relative_intensity": 70, "raman_active": false, "kinetic_energy": "O 85%"}, {"frequency_cm-1": 357, "symmetry": "A2u (∥ c)", "relative_intensity": 78, "raman_active": false, "kinetic_energy": "O 91%"}, {"frequency_cm-1": 547, "symmetry": "Eu (⊥ c)", "relative_intensity": 100, "raman_active": false, "kinetic_energy": "O 87%", "motion": "stretches Cu–O"}, {"frequency_cm-1": 583, "symmetry": "A1g", "relative_intensity": null, "raman_active": true, "kinetic_energy": "O 100%", "motion": "stretches Hg–O"}, {"frequency_cm-1": 620, "symmetry": "A2u (∥ c)", "relative_intensity": 59, "raman_active": false, "kinetic_energy": "O 87%", "motion": "stretches Hg–O"}]}, "structure": {"cell": {"a": 3.888, "c": 9.632}, "sites": [["Ba", "2g", 0, 0, 0.196], ["Cu", "1c", 0.5, 0.5, 0], ["Hg", "1d", 0.5, 0.5, 0.5], ["O", "2f", 0, 0.5, 0], ["O", "2h", 0.5, 0.5, 0.2948]], "relaxed_in": "r²SCAN", "starting_structure": "a calculated one from the Materials Project"}, "ground_state": {"method": "r²SCAN", "program": "dft", "energy_above_hull_meV_per_atom": 0, "magnetic_order": "antiferromagnetic"}, "notes_on_the_results": {"notes": ["The Born charges, as means over directions and each element's atoms, are 2.76 for Ba, 1.92 for Cu, 1.01 for Hg and −2.11 for O. A line's dipole needn't follow from the mean Born charges, since their principal values run from 0.61 to 2.57 for Cu, from 0.03 to 2.98 for Hg and from −3.10 to −1.46 for O.", "The remaining notes are on the crystal's structure and ground state.", "Without a U, the gap in r²SCAN of a compound with moments on an open d shell can be several times too narrow."]}, "run_times": {"this_property": ["r²SCAN finite-difference Γ-point phonons with their ground state (16 atoms, 72 k-points, spin-polarised): 1.8 min on 16 vCPUs (AMD EPYC).", "r²SCAN single point with Berry-phase polarisation, 13 runs (16 atoms, 7×7×7 k-mesh, spin-polarised): 12 s to 2.0 min each on 16 vCPUs (AMD EPYC), summing to 11 min.", "HSE06 single point (16 atoms, 32 k-points, spin-polarised): 24 s on 16 vCPUs (AMD EPYC).", "HSE06 DFPT permittivity and Born charges with their ground state (16 atoms, 32 k-points, further k-points of its own for the field's response, spin-polarised): 5.4 min on 32 vCPUs (AMD EPYC).", "Together these used 6.3 vCPU-hours."]}}